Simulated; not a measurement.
{"formula": "Sc2Al", "space_group": "P6_3/mmc", "property": "relaxed structure and formation energy", "method": {"name": "r²SCAN", "program": "dft", "known_error": "On alloys and other crystals with few anions or none in our tests, it missed measured formation enthalpies by 0.05 eV per atom and volumes by 1.5% on average. Its competing phases and elements may have used any of our builds. Put on one zero, their energies agreed within 0.13 meV per atom in nine of ten, but about one magnetic run in fifty ended in another state."}, "notes": ["A learned potential took the relaxation's first steps, and DFT finished it. No distortion of lower symmetry was looked for, except any that an order of spins or orbitals brings, so the crystal may be unstable against one.", "The hull is built from a list of measured and predicted phases of these elements, in the same method. Most of those were relaxed by a learned potential and then loosely by DFT, which in a few left the potential's cell as it was.", "In our tests the cohesive energies of 22 transition metals missed by 0.4 eV per atom on average, and a compound carries its elements' errors in proportion.", "The states at the Fermi level are averaged over about 0.1 eV.", "A label such as Sc1 counts that element's sites, in the structure's order.", "The formation energy is relative to hcp Sc (ferromagnetic in r²SCAN, unlike the real metal; the moments lower that metal by about 40 meV per Sc atom) and fcc Al."], "caution": "Some of these results are doubtful; see the notes after them.", "values": {"formation_energy_eV_per_atom": -0.376, "energy_above_hull_meV_per_atom": 0, "cohesive_energy_eV_per_atom": 4.26, "band_gap_eV": 0.0, "states_at_fermi_level_per_eV_per_atom": 0.91, "unenhanced_sommerfeld_coefficient_mJ_per_K2_per_mol_of_atoms": 2.15, "density_g_per_cm3": 3.04, "volume_Å3_per_atom": 21.28, "magnetic_order": "ferromagnetic", "kind_of_order_is_decided_in_this_method": false, "net_moment_μB_per_formula_unit": 0.79, "dimensions_of_bonding": 3, "is_polar": false, "nearest_neighbours_Å": {"Sc–Al": 2.82, "Sc–Sc": 3.08}, "neighbours": {"Sc1": "8 Sc (2 at 3.08 and 6 at 3.22 Å) and 6 Al at 3.22 Å", "Sc2": "5 Al (3 at 2.82 and 2 at 3.08 Å) and 6 Sc at 3.22 Å", "Al": "11 Sc (3 at 2.82, 2 at 3.08 and 6 at 3.22 Å)"}, "lowest_mixture_of_other_formulas": [{"formula": "Sc3Al", "space_group": "P6_3/mmc", "share_of_atoms": 0.667, "formation_energy_eV_per_atom": -0.295, "structure_is_from": "the Materials Project"}, {"formula": "ScAl", "space_group": "Pbam", "share_of_atoms": 0.333, "formation_energy_eV_per_atom": -0.479, "structure_is_from": "OQMD"}], "energy_above_that_mixture_meV_per_atom": -19}, "structure": {"cell": {"a": 4.891, "c": 6.163}, "sites": [["Sc", "2a", 0, 0, 0], ["Sc", "2c", "1/3", "2/3", 0.25], ["Al", "2d", "1/3", "2/3", 0.75]], "relaxed_in": "r²SCAN", "before_relaxation": {"source": "a calculated one from the Open Quantum Materials Database", "space_group": "Pnma", "cell": {"a": 6.097, "b": 4.791, "c": 8.726}, "sites": [["Sc", "4c", 0.0241, 0.25, 0.2182], ["Sc", "4c", 0.1966, 0.25, 0.5728], ["Al", "4c", 0.2121, 0.25, 0.8991]]}}, "notes_on_the_results": {"notes": ["The crystal's relaxation began in space group Pnma with 12 atoms in the primitive cell, and ended within 0.03 Å of the higher symmetry of space group P6_3/mmc.", "No other structure of this formula was found to lie lower.", "The relaxed crystal is itself among the listed phases, one from the Materials Project, and the Materials Project or the COD lists a sample in that entry's space group, which needn't be the relaxed crystal's.", "The magnetic order is undecided, since the lowest states are too close to rank with confidence. DFT often gives a metal weak moments that the real one lacks, so this one's may not be real."]}, "run_times": {"relaxation_and_ground_state": ["The learned potential PET-MAD, first guess at the structure, which DFT may not use (12 atoms): 9 s on 4 vCPUs (AMD EPYC).", "r²SCAN single point, 18 runs: from 8 s (12 atoms, 120 k-points, light settings) to 45 s (12 atoms, 120 k-points, spin-polarised, light settings) on 4 vCPUs (AMD EPYC), summing to 7.5 min.", "r²SCAN single point, 32 runs (spin-polarised, light settings): from 10 s (12 atoms, 120 k-points) to 25 s (24 atoms, 72 k-points) on 16 vCPUs (AMD EPYC), summing to 9.1 min.", "r²SCAN relaxation, 17 runs: from 12 s (12 atoms, 400 k-points, 3 steps) to 2.0 min (24 atoms, 96 k-points, spin-polarised, 7 steps) on 16 vCPUs (AMD EPYC), summing to 12 min.", "r²SCAN single point, 10 runs (12 atoms, 120 k-points, spin-polarised, light settings): 22 s to 1.7 min each on 16 vCPUs (AMD EPYC), summing to 8.5 min.", "r²SCAN single point, 4 runs (12 atoms, 120 k-points, spin-polarised, light settings): 57 s to 2.0 min each on 4 vCPUs (AMD EPYC), summing to 6.7 min.", "r²SCAN single point with band energies (6 atoms, 700 k-points, bands at 277 k-points, spin-polarised): 14 s on 16 vCPUs (AMD EPYC).", "Together these used 8.8 vCPU-hours."]}}